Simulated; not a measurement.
{"formula": "SrGaSn", "space_group": "P6_3/mmc", "property": "Seebeck coefficient against doping and temperature", "of": {"carriers": "electrons"}, "method": {"name": "Boltzmann equation at a constant relaxation time, on HSE06's bands with spin–orbit coupling, as our own script fitted them to its levels and r²SCAN's", "program": "The DFT code and BoltzTraP2 26.3.1", "known_error": "In our tests on five undoped semimetals at 300 K, it had the wrong sign in two, and missed the measured coefficients by 8 to 79 μV/K, while it gave another, Fe₂VAl, a false gap of about 1 eV. In later tests with the DFT code on ScAs and WSi₂, whose bands overlap by over 1 eV, it had the right signs, and missed their small coefficients by up to 7 μV/K. Our only test on a doped crystal whose bands overlap by over 0.1 eV in r²SCAN was Cu₃SbSe₄, which is really a semiconductor, and there it missed measured coefficients by up to 370 μV/K."}, "notes": ["Each mass is that of one parabolic band with as many electrons and the same conductivity or Seebeck coefficient. Those are of the electrons alone, and count the undoped crystal's own among them.", "The values without an axis are for grains of all orientations side by side.", "While one sign of carrier conducts, the coefficient depends on how the relaxation time changes with energy, and not on its length. The second set of values has scattering in proportion to the density of states, which in doped crystals missed measurements by more, nearly always falling short, and sometimes had the wrong sign. Among undoped semimetals it had the measured sign in CoSi, NbP, NbAs, TaAs and ScAs, but on r²SCAN's bands not in Fe₂VAl.", "Doping only moves the Fermi level in the static crystal's bands, which is crude at 10²¹ per cm³. Phonon drag and polarons are left out, and whether the crystal can be so doped or so heated isn't calculated."], "caution": "Some of these results are doubtful; see the notes after them.", "values": {"net_doping_per_cm3": [1e+18, 1e+19, 1e+20, 1e+21], "seebeck_coefficient_microvolt_per_K": {"300 K": [-5, -5, -7, -15], "600 K": [-15, -16, -17, -28], "900 K": [-27, -27, -28, -39]}, "seebeck_coefficient_with_scattering_by_density_of_states_microvolt_per_K": {"300 K": [26, 26, 27, 13], "600 K": [31, 32, 35, 25], "900 K": [26, 27, 30, 28]}, "seebeck_coefficient_by_axis_microvolt_per_K": {"a": {"300 K": [-1, -1, -2, -19], "600 K": [-10, -10, -12, -39], "900 K": [-23, -23, -26, -54]}, "c": {"300 K": [-8, -8, -11, -11], "600 K": [-21, -21, -21, -18], "900 K": [-31, -31, -30, -24]}}, "conductivity_over_relaxation_time_1e18_per_ohm_m_s": {"300 K": [80, 80, 82, 99], "600 K": [81, 81, 83, 100], "900 K": [81, 81, 83, 100]}, "conductivity_over_relaxation_time_by_axis_1e18_per_ohm_m_s": {"a": {"300 K": [58, 58, 58, 67], "600 K": [59, 59, 59, 72], "900 K": [60, 60, 61, 76]}, "c": {"300 K": [120, 130, 130, 160], "600 K": [130, 130, 130, 160], "900 K": [120, 120, 130, 150]}}, "undoped_seebeck_coefficient_microvolt_per_K": {"300 K": -5, "600 K": -15, "900 K": -27}, "undoped_seebeck_coefficient_with_scattering_by_density_of_states_microvolt_per_K": {"300 K": 26, "600 K": 31, "900 K": 26}, "undoped_seebeck_coefficient_by_axis_microvolt_per_K": {"a": {"300 K": -1, "600 K": -10, "900 K": -23}, "c": {"300 K": -8, "600 K": -21, "900 K": -31}}, "undoped_conductivity_over_relaxation_time_1e18_per_ohm_m_s": {"300 K": 80, "600 K": 81, "900 K": 81}, "undoped_conductivity_over_relaxation_time_by_axis_1e18_per_ohm_m_s": {"a": {"300 K": 58, "600 K": 59, "900 K": 60}, "c": {"300 K": 120, "600 K": 130, "900 K": 120}}, "undoped_carriers_of_each_sign_per_cm3": {"300 K": 4.7e+20, "600 K": 5e+20, "900 K": 5.4e+20}, "fermi_level_above_the_conduction_band_bottom_eV": {"300 K": [0.4, 0.4, 0.42, 0.55], "600 K": [0.39, 0.39, 0.41, 0.54], "900 K": [0.37, 0.37, 0.39, 0.53]}, "conductivity_mass_in_electron_masses": {"300 K": [0.33, 0.33, 0.35, 0.52], "600 K": [0.35, 0.36, 0.37, 0.52], "900 K": [0.39, 0.39, 0.41, 0.53]}, "seebeck_mass_in_electron_masses": {"300 K": [0.55, 0.55, 0.59, 1.1], "600 K": [0.63, 0.63, 0.67, 1.1], "900 K": [0.71, 0.72, 0.75, 1.1]}, "highest_power_factor_over_relaxation_time_1e10_W_per_m_K2_s": {"300 K": 2.1, "600 K": 7.7, "900 K": 15}, "doping_at_that_power_factor_per_cm3": {"300 K": 1e+21, "600 K": 1e+21, "900 K": 1e+21}, "seebeck_coefficient_at_that_power_factor_microvolt_per_K": {"300 K": -15, "600 K": -28, "900 K": -39}, "overlap_of_these_bands_eV": 1.03}, "structure": {"cell": {"a": 4.56, "c": 18.935}, "sites": [["Sr", "2a", 0, 0, 0], ["Sr", "2b", 0, 0, 0.25], ["Ga", "4f", "1/3", "2/3", 0.1607], ["Sn", "4f", "1/3", "2/3", 0.6164]], "relaxed_in": "r²SCAN", "starting_structure": "a measured one from the Crystallography Open Database"}, "ground_state": {"method": "r²SCAN", "program": "dft", "energy_above_hull_meV_per_atom": 0, "magnetic_order": "none"}, "notes_on_the_results": {"notes": ["The bands are r²SCAN's, corrected by a fit to HSE06's own levels at 46 k-points. Near the edges the fit misses a point that is left out of it by about 7 meV, on average.", "The bands have an overlap of 1.03 eV, against an overlap of 0.96 eV in r²SCAN with spin–orbit coupling. A narrow gap or an overlap can change much with the method, and these results with it.", "Within 0.3 eV of their bottom, the conduction bands have minima at M (3 valleys). Valleys with a barrier of under 15 meV between them count as one.", "BoltzTraP2 interpolated the bands from 579 k-points that symmetry leaves distinct, and misses further points in and around the overlap by about 5 meV.", "If the real crystal has a gap, even HSE06 may leave it too narrow or closed, since the structure was relaxed without one, which can move the bonds that set it.", "The undoped crystal's own electrons and holes change the coefficient by 10 μV/K or more up to 10²¹ per cm³ at 300 K, up to 10²¹ at 600 K and up to 10²¹ at 900 K, and the second set's often at heavier doping and lower temperature too. Those values hang on the overlap, and on giving electrons and holes the same relaxation time.", "The undoped values hang on the overlap, and the coefficient above all on the assumption that electrons and holes have the same relaxation time. At 300, 600 and 900 K the two sets disagree even in its sign, so the bands alone don't settle it.", "The highest power factor is sought among the dopings of 10¹⁷ to 10²¹ per cm³ that give the coefficient the carriers' own sign, and leave the Fermi level within 0.5 eV of the overlap. At 300, 600 and 900 K it is still rising at one of those limits. At 300, 600 and 900 K its coefficient is under 100 μV/K in size, so the carriers' own conduction of heat would leave a poor thermoelectric."]}, "run_times": {"this_property": ["r²SCAN+SOC single point with band energies, 13 runs (12 atoms, 243 k-points): from 19 s (bands at 4 k-points) to 78 s (bands at 81 k-points) on 16 vCPUs (AMD EPYC), summing to 9.6 min.", "Gaussian-process model of a hybrid's correction to the bands, 4 runs: 1 to 3 s each on 4 vCPUs (AMD EPYC), summing to 8 s.", "HSE06+SOC single point with band energies, 4 runs (12 atoms, 16 k-points, light settings): from 8.7 min (bands at 9 k-points) to 12 min (bands at 12 k-points) on 32 vCPUs (AMD EPYC), summing to 42 min.", "BoltzTraP2, band interpolation and Boltzmann transport (12 atoms, 20 bands, 579 irreducible k-points): 15 s on 4 vCPUs (AMD EPYC).", "BoltzTraP2, band interpolation and search for valleys (12 atoms, 20 bands, 579 irreducible k-points): 10 s on 4 vCPUs (AMD EPYC).", "Together these used 25 vCPU-hours."]}}